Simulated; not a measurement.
{"formula": "PbGdF5", "space_group": "C2/c", "property": "magnetic ground state among collinear orders", "method": {"name": "r²SCAN", "program": "dft", "known_error": "On compounds whose moments are Gd's in our tests, it told rightly whether a magnet has a net moment or is an antiferromagnet in 74 of 88, and gave a net moment to 14 of the 68 antiferromagnets. Its competing phases and elements may have used any of our builds. Put on one zero, their energies agreed within 0.13 meV per atom in nine of ten, but about one magnetic run in fifty ended in another state."}, "notes": ["The moments are spins alone, and a site's is that within a sphere whose radius is about 0.4 of its atom's shortest bond.", "The values with spin–orbit coupling rest on a further run, with no atom moved and the spins started along c. All the others leave it out.", "Without spin–orbit coupling, the gap in r²SCAN of a halide of Tl or Pb is typically about 10% too narrow.", "With spin–orbit coupling a gap in r²SCAN is usually too narrow, so it needn't be nearer the real one than the gap without."], "caution": "Some of these results are doubtful; see the notes after them.", "values": {"magnetic_order": "ferromagnetic", "kind_of_order_is_decided_in_this_method": false, "net_moment_μB_per_formula_unit": 7.0, "magnetisation_T": 0.81, "site_moments_μB": {"Gd": 6.87}, "with_spin_orbit": {"sizes_of_spin_moments_μB": {"Gd": 6.84}, "net_spin_moment_μB_per_formula_unit": 6.97}, "without_it_on_the_same_k_points": {"sizes_of_spin_moments_μB": {"Gd": 6.87}, "net_spin_moment_μB_per_formula_unit": 7.0}, "list_of_orders": [{"order": "spins opposed in all of the Gd–Gd pairs at 3.78 Å, all at 4.34 Å and half at 6.60 Å", "energy_meV_per_magnetic_atom": -0.2}, {"order": "spins opposed in half of the Gd–Gd pairs at 3.78 Å, all at 4.34 Å and all at 6.60 Å", "energy_meV_per_magnetic_atom": -0.1}, {"order": "spins opposed in half of the Gd–Gd pairs at 3.78 Å, all at 4.34 Å and none at 6.60 Å", "energy_meV_per_magnetic_atom": -0.1}, {"order": "spins opposed in all of the Gd–Gd pairs at 3.78 Å, none at 4.34 Å and all at 6.60 Å", "energy_meV_per_magnetic_atom": -0.1}, {"order": "parallel spins", "energy_meV_per_magnetic_atom": 0}]}, "structure": {"cell": {"a": 4.341, "b": 15.986, "c": 5.815, "beta": 93.09}, "sites": [["Pb", "4e", 0, 0.1786, 0.25], ["Gd", "4e", 0, 0.4243, 0.25], ["F", "4e", 0, 0.8754, 0.25], ["F", "8f", 0.0074, 0.3088, 0.0021], ["F", "8f", 0.2335, 0.4614, 0.601]], "relaxed_in": "r²SCAN", "starting_structure": "a calculated one, made by putting other elements into a structure from the Materials Project or the Crystallography Open Database and relaxing it with the learned potential PET-OMat"}, "ground_state": {"method": "r²SCAN", "program": "dft", "energy_above_hull_meV_per_atom": 10}, "notes_on_the_results": {"notes": ["By their coarse meshes of k-points, the list's energies can be several meV off.", "The lowest orders that were compared lie within 1 meV per magnetic atom of each other, so in this method the crystal would order only below about 10 K, if at all, unless other pairs of spins couple more strongly.", "The magnetic order is undecided, since the lowest states are too close to rank with confidence. One of them has opposed spins and no net moment, and the values are for another. The pairs that F bridges at over 140° are Gd–F–Gd at 4.34 Å (140°).", "No state is clearly lower than this one, of those found from nine collinear starts. The list's distances and energies, per Gd, are from rougher runs with fewer k-points, on the structure relaxed from parallel spins. With the two compared states relaxed and with the full k-points, the lowest of them lies 0.1 meV per Gd below this state, which is too little to count. The gap depends on the order: in r²SCAN and on the same k-points, another state, with opposed spins and no net moment, has a gap that is 0.06 eV wider. The list leaves out further states, from −0.1 up."]}}